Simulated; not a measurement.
{"formula": "BaZn", "space_group": "P6_3/mmc", "property": "orbital make-up of the electronic states", "method": {"name": "r²SCAN+rVV10, with Löwdin's projections of the states", "program": "our DFT code", "known_error": "In our tests on 61 crystals, our DFT code and VASP agreed within 0.05 eV on a centre and 1 point on a share nine times in ten, but another choice of orbitals often changes a share by 10 to 60% of itself, and typically moves a centre by 0.1 eV, or by 0.3 for an early metal's d and 0.7 for a metal's p."}, "notes": ["Our DFT code projects the states on free atoms' orbitals, made orthogonal by Löwdin's method, and our own script averages over energy, so counts and shares are approximate.", "A shell's centre is the mean energy of the middle 80% of its filled states, over all its element's atoms, and its marks are the means around their 10% and 90% points. Its count includes its share of the bonds, so a formally empty shell has one too.", "In our tests against measurement (in arXiv:1505.05245 and arXiv:2007.11150), r²SCAN put the d states of Zn and Cd 1.6 to 3.2 eV too high.", "Energies are from the Fermi level, and states are counted down to −17 eV. A shell may have gaps between its marks, so its centre is a mean and needn't be a level. Weight in a distant band can pull a mark far out, and the centre too.", "Densities of states are of both spins, and are converged to about 5%, except beside narrow peaks and in dips. Those at the Fermi level are averaged over about 0.1 eV, so beside a steep edge they take in its tail.", "The rest of the states lies in shells that aren't named, such as most elements' outer s, or in no orbital, as between the atoms. Most metals' empty p shells aren't projected on, so their neighbours' counts and shares take in part of that weight.", "The empty d shell of Ba is projected on for the shares, and not for the counts.", "The d shell of Ba is wide enough to take in part of the neighbours' states, so its weight at the Fermi level can be too high.", "These states are calculated without spin–orbit coupling, which would split Ba 5p."], "structure": {"cell": {"a": 4.677, "c": 16.223}, "sites": [["Ba", "4f", "1/3", "2/3", 0.6224], ["Zn", "2b", 0, 0, 0.25], ["Zn", "2c", "1/3", "2/3", 0.25]], "relaxed_in": "r²SCAN+rVV10", "starting_structure": "a calculated one from the Open Quantum Materials Database"}, "values": {"filled_shells": {"Ba 5p": {"electrons_per_atom": 6.0, "centre_eV": -14.38, "lower_mark_eV": -14.6, "upper_mark_eV": -14.3}, "Zn 3d": {"electrons_per_atom": 10.0, "centre_eV": -7.36, "lower_mark_eV": -7.6, "upper_mark_eV": -7.1}}, "states_at_the_fermi_level_per_eV_per_atom": 0.43, "mean_states_per_eV_per_atom_in_ranges_from_the_fermi_level": {"−1.5 to 0 eV": 0.64, "−0.3 to 0 eV": 0.43, "0 to 0.3 eV": 0.83, "0 to 1.5 eV": 1.18}, "shares_at_the_fermi_level_percent": {"Ba 5d": 61, "the rest": 38}, "states_at_the_fermi_level_per_eV_per_atom_of_its_element": {"Ba 5d": 0.52, "Zn 3d": 0.003}}, "ground_state": {"method": "r²SCAN+rVV10", "program": "our DFT code", "energy_above_hull_meV_per_atom": null, "magnetic_order": "ferrimagnetic", "kind_of_order_is_decided_in_this_method": false}, "notes_on_the_results": {"notes": ["Within 1.5 eV of the Fermi level the density of states, per eV and atom and averaged over about 0.1 eV, is highest (1.87) at +0.65 eV. It stays above half of that from +0.18 to +1.48 eV. Within 1.5 eV of the Fermi level it is lowest (0.24) at the lower end of that range.", "The remaining notes are on the crystal's structure and ground state.", "The magnetic order is undecided, since the lowest states are too close to rank with confidence. The spin density's absolute value adds up to 0.46 μB per formula unit, and the moments within atomic spheres, without their signs, to 0.04. Before it's relaxed, this state lies 10.0 meV per atom below the one without spin. DFT often gives a metal weak moments that the real one lacks, so this one's may not be real.", "The lowest antiferromagnetic state lies 1.2 meV per atom above this one, with the full k-points and before either is relaxed.", "The energy above the hull has no value, since the competing phases weren't searched for spins that no one atom holds, which could lower them too."]}, "run_times": {"this_property": ["Our DFT code, r²SCAN+rVV10 single point with density of states, 2 runs (8 atoms, 243 k-points, 1,024-point k-mesh for the density of states, spin-polarised): 2.5 to 3.5 min each on 4 vCPUs (Intel Xeon).", "Our DFT code, r²SCAN+rVV10 single point with density of states, 2 runs (8 atoms, 243 k-points, 1,024-point k-mesh for the density of states, spin-polarised): 1.7 to 1.8 min each on 16 vCPUs (Intel Xeon).", "Together these used 80 vCPU-minutes.", "Of these, the runs added for the analysis of the shells (methods run: r²SCAN+rVV10) used 39 vCPU-minutes.", "Of these, the runs added for the analysis of the Fermi level (methods run: r²SCAN+rVV10) used 41 vCPU-minutes.", "A calculation may also rest on runs that weren't added for it."]}}